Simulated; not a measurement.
{"formula": "CsTbS2", "space_group": "P6_3/mmc", "property": "dielectric response", "method": {"name": "r²SCAN perturbation theory for the field, and r²SCAN+rVV10 finite displacements for the vibrations, at 0 K", "program": "our DFT code", "known_error": "In our tests against measurements, in r²SCAN, electronic permittivities of main-group and closed-shell compounds were typically 4% too high (65 crystals), and static ones under 20 were 4% off (85, mostly measured at room temperature), but no tested crystal had 4f in the core without being an oxide."}, "notes": ["The indices and the reflectance, at normal incidence, hold well below the gap and above the vibrations, and the polarisability is by Clausius and Mossotti's relation. A single permittivity is a mean over directions, and the single index and the reflectance follow from the mean electronic permittivity. The principal indices are listed lowest first, and the birefringence is their spread.", "Tensors have x along a and y in the plane of a and b, and a Born tensor is that of the atom at its site's listed position, with a row for each direction of the field.", "The listed frequencies are harmonic, at Γ and transverse, with each degenerate set given once. Stability away from Γ wasn't calculated.", "The remaining notes are on the crystal's structure and ground state.", "Tb is calculated as trivalent, with its 4f electrons held in the core, so their moment and levels are left out. Its PAW file is pslibrary's, regenerated with an added f projector that was set by agreement with VASP.", "The gap in r²SCAN+rVV10 is usually too narrow, but the 4f levels that are left out, above all Pr's and Tb's, can really lie inside a wide gap, and make the real one narrower still."], "values": {"static_permittivity": 11.5, "electronic_permittivity": 4.69, "ionic_permittivity": 6.81, "refractive_index": 2.17, "principal_refractive_indices": [2.077, 2.208, 2.208], "birefringence": 0.131, "reflectance_below_the_gap": 0.136, "electronic_polarisability_Å3_per_formula_unit": 15.1, "static_permittivity_tensor": [[12.9, 0, 0], [0, 12.9, 0], [0, 0, 8.66]], "electronic_permittivity_tensor": [[4.88, 0, 0], [0, 4.88, 0], [0, 0, 4.31]], "born_charges_e": [{"site": "Cs", "mean": 1.4, "tensor": [[1.04, 0, 0], [0, 1.04, 0], [0, 0, 2.11]]}, {"site": "Tb", "mean": 3.57, "tensor": [[4.3, 0, 0], [0, 4.3, 0], [0, 0, 2.11]]}, {"site": "S", "mean": -2.49, "tensor": [[-2.67, 0, 0], [0, -2.67, 0], [0, 0, -2.11]]}], "infrared_active_frequencies_cm-1": [63, 108, 174, 235], "permittivity_that_each_adds": [0.0, 0.72, 5.36, 0.73], "other_optical_frequencies_cm-1": [38, 50, 75, 92, 173, 214, 215, 277, 282, 289], "highest_polar_longitudinal_frequency_cm-1": 292}, "structure": {"cell": {"a": 4.072, "c": 16.019}, "sites": [["Cs", "2c", "1/3", "2/3", 0.25], ["Tb", "2a", 0, 0, 0], ["S", "4f", "1/3", "2/3", 0.5921]], "relaxed_in": "r²SCAN+rVV10", "starting_structure": "a calculated one from the Materials Project"}, "ground_state": {"method": "r²SCAN+rVV10", "program": "our DFT code", "energy_above_hull_meV_per_atom": 0, "magnetic_order_without_4f_moments": "none"}, "notes_on_the_results": {"notes": ["Of the 6.81 that the ions add to the mean permittivity, 5.36 comes from the vibration at 174 cm⁻¹ (kinetic energy 78% S and 21% Tb), 0.73 from that at 235 cm⁻¹ (70% S and 30% Tb) and 0.72 from that at 108 cm⁻¹ (63% Cs, 25% Tb and 12% S). The polar vibrations' mean frequency, weighted by what each adds and taken over inverse squares, is 165 cm⁻¹.", "The lowest optical vibration's kinetic energy is 78% Tb and 22% S, and the highest one's 79% S and 21% Tb.", "The structure's symmetry forbids piezoelectricity."]}, "run_times": {"this_property": ["Our DFT code, r²SCAN+rVV10 finite-difference Γ-point phonons with their ground state (8 atoms, 72 k-points): 1.9 min on 16 vCPUs (Intel Xeon).", "Our DFT code, r²SCAN DFPT permittivity and Born charges with their ground state (8 atoms, 72 k-points, 72-point k-mesh for the field's response in a reduced basis, 200-point k-mesh for the sum of the electric susceptibility): 4.8 min on 4 vCPUs (AMD EPYC 7R43).", "Together these used 51 vCPU-minutes."]}}